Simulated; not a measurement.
{"material": "amorphous Sn₆₆Al₂₇W₇ oxide", "family": "amorphous oxide semiconductors", "design": {"base": "Sn", "second": "Al", "second_percent": 27, "third": "W", "third_percent": 7, "fourth": null, "fourth_percent": 0}, "nominal_atomic_percent": {"Al": 9.2, "O": 65.93, "Sn": 22.49, "W": 2.39}, "method": "One cell of this glass, which learned potentials quenched from the melt and DFT then relaxed. One cell's values scatter about the glass's. Springs kept the hot anions from pairing. So fast a quench leaves more disorder than a real glass has, and the composition may really crystallise or unmix. VASP then calculated the cells in r²SCAN+rVV10 at one k-point, without spin. A cell counts as relaxed if no force is over 0.15 eV/Å. A learned potential proposes how the ions follow a strain or a field, and directions in which it slides are pinned. That can leave one cell's modulus a fifth too high. The moduli are Voigt's averages, an upper bound. Neighbours are counted within 1.32 times the cation's usual distance to its three nearest anions, and their means are over the cations. The mean bond length averages each kind of bond's median. The formation energy is from the elements' crystals and molecules, whose runs had their own cutoff and k-meshes, with no correction. The electrons' responses are plain r²SCAN's. The spectrum is of independent electrons on a finer mesh, with the empty bands raised by HSE06's shift. Tauc's line is fitted where α is 30,000 to 200,000 per cm, and no gap is given where it ends well below the cells' lowest transitions. The index is at 633 nm, from ε∞ in a finite field, with that spectrum's dispersion.", "check_against_measurements": {"summary": "Against measurements on dense films and bulk glasses of oxides and oxynitrides, this method's mean error, and its root-mean-square error in a change, were: density 1% low and 5% (45 cases); Young's modulus 18% low and 21% (29 cases); index 1% high and 3% (34 cases); dielectric constant κ 3% low and 37% (76 cases); Tauc gap 13% low and 23% (31 cases, and 1 with no value). Over amorphous materials of all sorts, they were 1% high and 2% for 50 bond lengths, and 1% high and 13% for 53 coordination numbers. No formation energy or thermal conductivity was compared.", "properties": {"density": {"bar": "met", "least_change_taken_as_resolved": "12%"}, "Young's modulus": {"bar": "missed, with an error in a change of 21% (23% among films), against a bar of 11% and 64% for predicting no change", "least_change_taken_as_resolved": "26%"}, "refractive index": {"bar": "missed, with an error in a change of 4.1% among films, against a bar of 3.5% and 19% for predicting no change", "least_change_taken_as_resolved": "7%"}, "dielectric constant κ": {"bar": "missed, with an error in a change of 37% (45% among films), against a bar of 15% and 90% for predicting no change", "least_change_taken_as_resolved": "57%"}, "mean bond length": {"bar": "missed, with an error in a change of 2.7% among films, against a bar of 2% and 22% for predicting no change", "least_change_taken_as_resolved": "4%"}, "mean coordination number": {"bar": "missed, with an error in a change of 13% (15% among films), against a bar of 10% and 69% for predicting no change", "least_change_taken_as_resolved": "17%"}}}, "atoms_in_the_cell": {"Al": 10, "O": 67, "Sn": 23, "W": 2}, "density_g_per_cm3": 5.756, "youngs_modulus_gpa": 127.728, "mean_coordination": 5.571, "mean_bond_length_angstrom": 2.001, "formation_energy_ev_per_atom": -2.11, "static_dielectric_constant": 12.895, "refractive_index": 1.958, "tauc_gap_ev": 3.167, "bulk_modulus_gpa": 105.96, "shear_modulus_gpa": 49.16, "electronic_dielectric_constant": 3.684, "hse06_gap_between_levels_at_gamma_ev": 3.005, "failures": [], "structure_from_the_learned_potential": {"cubic_cell_side_angstrom": 10.892, "positions_angstrom": {"Al": [[2.335, 1.589, 2.96], [10.282, 8.639, 10.448], [8.89, 7.616, 8.187], [9.597, 6.816, 3.05], [10.24, 1.921, 3.804], [0.528, 2.052, 9.343], [0.694, 5.939, 1.286], [3.782, 7.834, 7.553], [7.539, 0.348, 4.389], [3.712, 8.993, 2.524]], "O": [[6.71, 9.31, 0.331], [9.127, 5.91, 7.638], [5.73, 2.231, 1.736], [6.493, 0.544, 5.92], [5.087, 4.642, 2.734], [3.983, 8.193, 0.742], [1.877, 0.06, 3.725], [5.543, 7.977, 2.743], [8.1, 2.013, 7.722], [1.982, 3.204, 9.414], [9.186, 0.821, 4.923], [10.659, 0.364, 2.716], [2.907, 4.801, 4.658], [1.038, 2.641, 3.59], [7.027, 9.48, 4.242], [3.894, 2.045, 3.742], [3.867, 4.229, 7.692], [7.587, 4.209, 6.546], [1.688, 2.52, 6.46], [10.169, 3.014, 5.3], [0.597, 6.588, 2.916], [0.766, 4.215, 1.002], [6.865, 2.136, 4.099], [7.084, 10.085, 8.318], [5.038, 8.881, 6.767], [1.769, 0.905, 8.704], [0.615, 5.763, 5.627], [8.299, 2.0, 10.711], [7.927, 0.066, 2.492], [3.985, 9.445, 4.314], [8.873, 5.819, 4.243], [2.729, 1.989, 1.33], [5.862, 6.21, 0.081], [0.592, 10.813, 6.318], [5.292, 6.404, 7.618], [2.808, 5.664, 0.837], [1.346, 8.683, 4.572], [5.174, 1.907, 7.873], [9.922, 8.532, 3.69], [5.316, 3.637, 5.287], [0.583, 7.088, 10.843], [9.209, 10.277, 10.596], [9.292, 4.753, 10.082], [2.349, 8.984, 7.275], [6.077, 1.037, 10.169], [10.123, 0.553, 8.483], [4.524, 3.825, 10.557], [3.606, 0.509, 6.58], [7.562, 4.247, 1.059], [9.324, 2.452, 2.375], [1.948, 9.042, 1.98], [8.726, 7.527, 10.022], [1.169, 9.458, 10.107], [10.458, 3.04, 8.13], [10.279, 8.649, 8.536], [3.395, 7.019, 5.968], [6.73, 4.14, 9.182], [7.902, 7.906, 6.746], [4.251, 9.933, 9.169], [4.431, 10.506, 1.856], [3.337, 6.974, 9.094], [10.749, 1.93, 0.092], [9.728, 5.662, 1.532], [8.161, 7.41, 1.995], [6.013, 6.38, 5.083], [3.351, 7.16, 3.126], [10.464, 9.058, 1.36]], "Sn": [[2.449, 10.164, 5.507], [5.527, 8.319, 4.906], [8.702, 4.068, 8.304], [6.532, 2.487, 6.419], [5.329, 10.697, 7.563], [4.935, 5.32, 9.215], [0.855, 10.02, 8.191], [9.373, 0.712, 1.181], [4.431, 5.285, 6.007], [5.065, 10.322, 0.024], [10.168, 1.512, 6.666], [4.57, 6.373, 1.711], [6.414, 2.931, 10.838], [1.933, 6.736, 4.491], [3.107, 2.248, 7.797], [7.992, 6.136, 0.365], [7.166, 9.101, 2.205], [2.362, 7.928, 10.56], [1.128, 3.914, 5.224], [7.972, 6.135, 5.887], [9.689, 3.66, 0.829], [8.117, 0.497, 9.262], [2.583, 3.637, 0.353]], "W": [[0.422, 9.468, 2.933], [5.369, 2.936, 3.33]]}}, "structure_relaxed_by_dft": {"cubic_cell_side_angstrom": 10.86, "positions_angstrom": {"Al": [[2.34, 1.562, 2.936], [10.241, 8.6, 10.406], [8.835, 7.628, 8.131], [9.56, 6.817, 3.029], [10.208, 1.899, 3.794], [0.518, 2.051, 9.314], [0.693, 5.933, 1.273], [3.762, 7.807, 7.549], [7.517, 0.346, 4.377], [3.71, 8.96, 2.543]], "O": [[6.696, 9.275, 0.309], [9.09, 5.914, 7.609], [5.719, 2.219, 1.725], [6.467, 0.529, 5.908], [5.079, 4.634, 2.73], [4.006, 8.182, 0.741], [1.882, 0.033, 3.697], [5.533, 7.941, 2.753], [8.082, 1.995, 7.698], [1.967, 3.207, 9.397], [9.164, 0.803, 4.915], [10.631, 0.337, 2.7], [2.893, 4.78, 4.629], [1.041, 2.602, 3.578], [7.015, 9.459, 4.23], [3.884, 2.029, 3.728], [3.848, 4.223, 7.672], [7.573, 4.189, 6.515], [1.682, 2.524, 6.453], [10.134, 3.005, 5.281], [0.592, 6.643, 2.884], [0.765, 4.199, 1.045], [6.864, 2.13, 4.098], [7.087, 10.033, 8.276], [5.011, 8.858, 6.771], [1.775, 0.907, 8.69], [0.581, 5.736, 5.578], [8.272, 1.994, 10.674], [7.895, 0.078, 2.476], [3.988, 9.406, 4.325], [8.839, 5.778, 4.195], [2.732, 1.953, 1.302], [5.844, 6.193, 0.076], [0.59, 10.791, 6.296], [5.279, 6.392, 7.597], [2.799, 5.655, 0.848], [1.346, 8.651, 4.549], [5.169, 1.917, 7.87], [9.856, 8.531, 3.694], [5.287, 3.613, 5.279], [0.579, 7.054, 10.779], [9.185, 10.235, 10.572], [9.274, 4.74, 10.053], [2.335, 8.955, 7.253], [6.053, 1.019, 10.134], [10.107, 0.57, 8.481], [4.504, 3.807, 10.523], [3.602, 0.527, 6.56], [7.531, 4.234, 1.06], [9.297, 2.445, 2.375], [1.962, 9.009, 1.928], [8.686, 7.507, 9.965], [1.151, 9.439, 10.082], [10.428, 3.048, 8.099], [10.229, 8.646, 8.488], [3.365, 6.988, 5.968], [6.714, 4.142, 9.147], [7.857, 7.897, 6.668], [4.219, 9.91, 9.151], [4.469, 10.466, 1.893], [3.333, 6.965, 9.101], [10.718, 1.934, 0.097], [9.702, 5.659, 1.521], [8.125, 7.392, 1.98], [5.991, 6.345, 5.059], [3.338, 7.139, 3.116], [10.419, 8.984, 1.353]], "Sn": [[2.451, 10.138, 5.496], [5.547, 8.298, 4.928], [8.679, 4.069, 8.277], [6.515, 2.471, 6.398], [5.317, 10.669, 7.56], [4.909, 5.317, 9.195], [0.854, 9.998, 8.169], [9.352, 0.709, 1.177], [4.415, 5.266, 5.988], [5.04, 10.276, 0.039], [10.126, 1.51, 6.65], [4.57, 6.357, 1.718], [6.392, 2.918, 10.795], [1.926, 6.71, 4.479], [3.099, 2.249, 7.788], [7.965, 6.122, 0.354], [7.133, 9.083, 2.194], [2.351, 7.931, 10.573], [1.123, 3.892, 5.197], [7.955, 6.104, 5.844], [9.656, 3.656, 0.839], [8.099, 0.482, 9.239], [2.569, 3.624, 0.367]], "W": [[0.426, 9.407, 2.922], [5.364, 2.927, 3.323]]}}, "run_times": ["melt and quench on the learned potential PET-MAD-S 1.6 (with VASP's single points, to correct its pressure), 6 runs (98 to 102 atoms): 4,930 to 7,059 s each on 16 vCPUs (AMD EPYC).", "r²SCAN+rVV10 relaxation in VASP, 6 runs (98 to 102 atoms): 670 to 2,008 s each on 16 vCPUs (AMD EPYC).", "r²SCAN response to a field in VASP, 4 runs (98 to 102 atoms): 2,530 to 3,827 s each on 16 vCPUs (AMD EPYC).", "r²SCAN response to a field in VASP (again, by damped steps, as the Born charges had missed their sum rule) (102 atoms): 5,525 s on 16 vCPUs (AMD EPYC).", "r²SCAN+rVV10 force constants in VASP, 4 runs (98 to 102 atoms): 774 to 1,429 s each on 16 vCPUs (AMD EPYC).", "r²SCAN+rVV10 elastic constants in VASP, 6 runs (98 to 102 atoms): 1,413 to 1,825 s each on 16 vCPUs (AMD EPYC).", "HSE06 levels in VASP, 4 runs (98 to 102 atoms): 292 to 704 s each on 16 vCPUs (AMD EPYC).", "r²SCAN optical spectrum in VASP, 4 runs (98 to 102 atoms): 1,154 to 3,105 s each on 16 vCPUs (AMD EPYC)."]}